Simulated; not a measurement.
{"material": "amorphous Sn₇₆Zn₁₄In₁₀ oxide", "family": "amorphous oxide semiconductors", "design": {"base": "Sn", "second": "In", "second_percent": 10, "third": "Zn", "third_percent": 14, "fourth": null, "fourth_percent": 0}, "nominal_atomic_percent": {"In": 3.56, "O": 64.41, "Sn": 27.05, "Zn": 4.98}, "method": "One cell of this glass, which learned potentials quenched from the melt and DFT then relaxed. One cell's values scatter about the glass's. Springs kept the hot anions from pairing. So fast a quench leaves more disorder than a real glass has, and the composition may really crystallise or unmix. VASP then calculated the cells in r²SCAN+rVV10 at one k-point, without spin. A cell counts as relaxed if no force is over 0.15 eV/Å. A learned potential proposes how the ions follow a strain or a field, and directions in which it slides are pinned. That can leave one cell's modulus a fifth too high. The moduli are Voigt's averages, an upper bound. Neighbours are counted within 1.32 times the cation's usual distance to its three nearest anions, and their means are over the cations. The mean bond length averages each kind of bond's median. The formation energy is from the elements' crystals and molecules, whose runs had their own cutoff and k-meshes, with no correction. The electrons' responses are plain r²SCAN's. ε∞ is from our DFT code, by perturbation theory on a 3×3×3 mesh, with the cells as VASP had relaxed them. The ions' part of κ is VASP's, with Born charges from a finite field at one k-point. The spectrum is VASP's, of independent electrons on a 3×3×3 mesh, with the empty bands raised by HSE06's shift. Tauc's line is fitted where α is 30,000 to 200,000 per cm, and no gap is given where it ends well below the cells' lowest transitions. The index is at 633 nm, from our DFT code's ε∞, with that spectrum's dispersion.", "check_against_measurements": {"summary": "Against measurements on dense films and bulk glasses of oxides and oxynitrides, this method's mean error, and its root-mean-square error in a change, were: density 1% low and 5% (45 cases); Young's modulus 18% low and 21% (29 cases); index 1% high and 3% (34 cases); dielectric constant κ 3% low and 37% (76 cases); Tauc gap 13% low and 23% (31 cases, and 1 with no value). Over amorphous materials of all sorts, they were 1% high and 2% for 50 bond lengths, and 1% high and 13% for 53 coordination numbers. No formation energy or thermal conductivity was compared. Those cases had ε∞ from VASP's finite field at one k-point, so the index and κ with our DFT code's ε∞ haven't been compared with measurements.", "properties": {"density": {"bar": "met", "least_change_taken_as_resolved": "12%"}, "Young's modulus": {"bar": "missed, with an error in a change of 21% (23% among films), against a bar of 11% and 64% for predicting no change", "least_change_taken_as_resolved": "26%"}, "refractive index": {"bar": "missed, with an error in a change of 4.1% among films, against a bar of 3.5% and 19% for predicting no change", "least_change_taken_as_resolved": "7%"}, "dielectric constant κ": {"bar": "missed, with an error in a change of 37% (45% among films), against a bar of 15% and 90% for predicting no change", "least_change_taken_as_resolved": "57%"}, "mean bond length": {"bar": "missed, with an error in a change of 2.7% among films, against a bar of 2% and 22% for predicting no change", "least_change_taken_as_resolved": "4%"}, "mean coordination number": {"bar": "missed, with an error in a change of 13% (15% among films), against a bar of 10% and 69% for predicting no change", "least_change_taken_as_resolved": "17%"}}}, "atoms_in_the_cell": {"In": 4, "O": 65, "Sn": 27, "Zn": 5}, "density_g_per_cm3": 6.662, "youngs_modulus_gpa": 120.477, "mean_coordination": 5.75, "mean_bond_length_angstrom": 2.08, "formation_energy_ev_per_atom": -1.749, "static_dielectric_constant": 16.441, "refractive_index": 2.151, "bulk_modulus_gpa": 113.555, "shear_modulus_gpa": 45.526, "electronic_dielectric_constant": 4.39, "hse06_gap_between_levels_at_gamma_ev": 2.336, "failures": [], "structure_from_the_learned_potential": {"cubic_cell_side_angstrom": 10.86, "positions_angstrom": {"In": [[2.164, 4.252, 4.315], [2.052, 6.11, 1.324], [1.851, 9.273, 0.665], [8.686, 7.813, 1.099]], "O": [[8.069, 9.458, 2.18], [8.17, 10.74, 7.957], [10.263, 4.352, 8.812], [3.074, 5.78, 3.269], [4.421, 3.241, 1.451], [4.333, 6.346, 8.659], [6.061, 9.705, 10.167], [6.514, 0.366, 6.038], [0.697, 10.238, 4.404], [1.636, 8.478, 8.346], [10.509, 8.089, 3.467], [10.029, 9.413, 6.762], [4.881, 1.077, 10.822], [2.135, 8.082, 5.649], [3.8, 3.734, 7.219], [6.067, 8.868, 5.35], [6.476, 4.402, 2.885], [2.069, 0.01, 2.047], [0.865, 7.434, 0.118], [3.398, 1.042, 5.707], [5.222, 9.867, 1.974], [8.836, 6.145, 2.285], [9.829, 3.577, 0.851], [4.961, 4.117, 9.687], [1.87, 5.765, 7.854], [6.706, 5.775, 5.606], [9.962, 1.064, 2.097], [4.008, 6.424, 5.857], [6.574, 3.297, 6.659], [10.592, 10.04, 9.369], [2.544, 0.179, 10.334], [2.851, 8.035, 2.175], [7.287, 5.567, 8.581], [8.206, 0.029, 10.651], [6.609, 7.319, 0.433], [2.103, 2.881, 8.912], [7.376, 8.28, 7.619], [10.329, 1.703, 9.574], [4.32, 6.13, 0.67], [1.055, 0.789, 7.038], [9.322, 3.631, 3.59], [8.915, 1.991, 6.869], [6.827, 1.861, 1.584], [4.332, 3.738, 4.478], [10.606, 9.57, 1.213], [1.351, 2.369, 0.875], [3.653, 8.649, 10.527], [5.293, 7.216, 3.123], [4.047, 1.241, 3.002], [4.886, 0.782, 8.023], [1.228, 3.629, 6.097], [8.989, 7.85, 9.969], [1.898, 4.801, 10.574], [3.721, 9.668, 4.438], [8.805, 10.627, 4.649], [7.244, 2.434, 9.353], [4.146, 9.175, 7.649], [7.18, 4.468, 0.18], [7.101, 2.103, 4.236], [9.08, 4.767, 6.324], [0.786, 4.775, 2.656], [10.083, 6.85, 7.63], [0.384, 6.166, 5.238], [1.517, 2.265, 3.746], [8.557, 7.653, 5.275]], "Sn": [[10.083, 0.324, 0.138], [4.837, 8.092, 1.217], [0.499, 3.352, 10.156], [7.892, 9.565, 6.05], [4.267, 10.3, 9.459], [0.069, 2.814, 2.462], [2.391, 2.198, 7.027], [8.259, 3.17, 5.378], [3.043, 7.458, 7.43], [5.145, 4.662, 6.07], [8.215, 4.297, 1.919], [5.892, 5.944, 10.011], [6.852, 1.482, 7.655], [3.158, 4.654, 8.982], [6.736, 10.685, 1.07], [2.412, 0.349, 4.001], [10.151, 0.427, 7.746], [4.766, 10.294, 6.081], [5.518, 2.565, 3.213], [9.896, 10.073, 3.129], [0.136, 5.119, 6.994], [3.176, 1.406, 1.08], [8.083, 6.538, 6.971], [0.158, 8.327, 5.408], [10.821, 7.985, 9.2], [3.511, 7.636, 4.145], [5.911, 2.806, 10.85]], "Zn": [[7.723, 9.263, 9.268], [6.769, 7.347, 4.358], [4.84, 5.296, 2.386], [8.367, 4.007, 9.09], [10.308, 6.073, 3.543]]}}, "structure_relaxed_by_dft": {"cubic_cell_side_angstrom": 10.784, "positions_angstrom": {"In": [[2.052, 4.262, 4.347], [2.134, 6.031, 1.307], [1.777, 9.176, 0.687], [8.699, 7.779, 1.14]], "O": [[8.087, 9.219, 2.666], [8.261, 10.683, 8.148], [10.186, 4.301, 8.737], [3.082, 5.698, 3.195], [4.414, 3.441, 1.52], [4.301, 6.449, 8.596], [5.791, 10.041, 9.237], [6.524, 0.504, 6.382], [0.679, 10.29, 4.508], [1.892, 8.532, 8.421], [10.624, 7.998, 3.542], [10.047, 9.504, 6.71], [4.669, 1.339, 10.588], [2.048, 7.992, 5.567], [3.99, 3.809, 7.19], [6.344, 9.112, 5.125], [6.402, 4.303, 3.225], [1.841, 0.009, 1.984], [0.918, 7.348, 0.119], [3.51, 1.079, 5.447], [5.349, 10.02, 1.752], [8.611, 6.09, 2.4], [9.683, 3.556, 0.921], [4.883, 4.23, 9.664], [1.854, 5.796, 7.763], [6.642, 6.041, 5.566], [9.739, 0.944, 2.089], [4.012, 6.382, 5.7], [6.68, 3.152, 6.064], [10.585, 9.933, 9.374], [2.292, 0.14, 10.2], [2.868, 8.01, 2.129], [7.171, 5.425, 8.436], [7.899, 10.512, 0.202], [6.614, 7.666, 0.135], [2.104, 2.925, 8.876], [7.373, 8.204, 7.634], [10.176, 1.663, 9.602], [4.425, 6.249, 0.652], [1.38, 0.668, 7.245], [9.017, 3.151, 3.621], [9.228, 2.042, 6.801], [6.982, 2.166, 1.513], [4.155, 3.659, 4.537], [10.377, 9.362, 1.258], [1.292, 2.404, 0.894], [3.683, 8.722, 10.487], [5.337, 7.28, 3.057], [3.848, 1.246, 2.773], [4.288, 0.994, 7.925], [1.407, 3.489, 6.185], [9.036, 7.691, 9.913], [1.874, 4.818, 10.488], [3.714, 9.564, 4.235], [8.749, 0.086, 4.736], [7.077, 2.504, 9.208], [4.129, 9.17, 7.222], [6.908, 4.673, 0.425], [6.54, 1.199, 3.819], [9.0, 4.757, 6.472], [0.708, 4.7, 2.645], [10.272, 6.961, 7.428], [0.444, 5.868, 5.144], [1.399, 2.247, 3.756], [8.685, 7.723, 5.327]], "Sn": [[9.814, 0.2, 0.133], [4.882, 8.199, 1.21], [0.448, 3.362, 10.109], [7.991, 9.588, 6.258], [3.74, 10.111, 9.04], [10.756, 2.742, 2.473], [2.716, 2.112, 7.087], [8.047, 2.008, 5.144], [3.085, 7.403, 7.255], [5.3, 4.632, 5.887], [8.031, 4.15, 2.015], [5.905, 5.995, 9.892], [6.419, 0.888, 8.346], [3.143, 4.698, 8.88], [7.042, 0.124, 2.028], [2.343, 0.378, 3.909], [10.281, 0.511, 7.756], [4.855, 10.317, 5.716], [5.217, 2.614, 3.205], [9.985, 9.954, 3.238], [0.169, 4.92, 6.95], [3.023, 1.358, 0.908], [8.057, 6.47, 6.944], [0.051, 7.997, 5.569], [0.093, 7.926, 9.133], [3.454, 7.54, 4.057], [5.818, 2.939, 0.02]], "Zn": [[7.488, 8.999, 9.436], [6.92, 7.482, 4.199], [4.954, 5.33, 2.316], [8.306, 3.609, 8.035], [10.244, 6.021, 3.443]]}}, "run_times": ["r²SCAN response to a field in our DFT code, 4 runs (99 to 101 atoms): 28 to 31 s each on one H100."]}